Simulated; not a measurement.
{"material": "amorphous Si₄₁H₃₈N₂₁ at 2.170 g/cm³", "family": "covalent amorphous films", "design": {"base": "Si", "second": "N", "second_percent": 21, "third": "H", "third_percent": 38, "fourth": null, "fourth_percent": 0, "packing": 93}, "nominal_atomic_percent": {"H": 38.0, "N": 21.0, "Si": 41.0}, "method": "One cell of this glass, which learned potentials quenched from the melt and DFT then relaxed. One cell's values scatter about the glass's. Springs hindered gas molecules from forming while it was hot, and where there is Si they also hinder any O from bonding to C or H. The density is an input. So fast a quench leaves far more dangling bonds than a real film has, and the composition may really crystallise or unmix. VASP then calculated the cells in r²SCAN+rVV10 at one k-point, without spin. A learned potential proposes how the ions follow a strain or a field, and directions in which it slides are pinned. That can leave one cell's modulus a fifth too high. The moduli are Voigt's averages, an upper bound. Neighbours are counted within 0.4 Å of the sum of their covalent radii but not across four-membered rings, and their means are over the atoms other than hydrogen. The mean bond length averages each kind of bond's median, and leaves out bonds to hydrogen. The formation energy is from the elements' crystals and molecules, with no correction. The electrons' responses are plain r²SCAN's. The spectrum is of independent electrons on a finer mesh, with the empty bands raised by HSE06's shift. The index is at 633 nm, from ε∞ in a finite field, with that spectrum's dispersion.", "check_against_measurements": {"summary": "Against measurements on deposited films, at their measured densities, this method's mean error, and its root-mean-square error in a change, were: Young's modulus 15% high and 31% (9 cases, and 4 with no value); index 31% high and 76% (10 cases, and 7 with no value); dielectric constant κ 4% low and 23% (13 cases, and 1 with no value). Over amorphous materials of all sorts, they were 1% high and 2% for 50 bond lengths, and 1% high and 13% for 53 coordination numbers. The index did no better than predicting no change. No formation energy or thermal conductivity was compared.", "properties": {"Young's modulus": {"bar": "missed, with an error in a change of 31%, against a bar of 22% and 143% for predicting no change", "least_change_taken_as_resolved": "37%"}, "dielectric constant κ": {"bar": "missed, with an error in a change of 23%, against a bar of 15% and 40% for predicting no change", "least_change_taken_as_resolved": "27%"}, "mean bond length": {"bar": "missed, with an error in a change of 2.7% among films, against a bar of 2% and 22% for predicting no change", "least_change_taken_as_resolved": "4%"}, "mean coordination number": {"bar": "missed, with an error in a change of 13% (15% among films), against a bar of 10% and 69% for predicting no change", "least_change_taken_as_resolved": "17%"}}, "failed": {"refractive index": "an error in a change of 76%, against a bar of 3.5% and 18% for predicting no change"}}, "atoms_in_the_cell": {"H": 53, "N": 29, "Si": 57}, "density_g_per_cm3": 2.17, "youngs_modulus_gpa": 81.255, "mean_coordination": 3.663, "mean_bond_length_angstrom": 1.933, "formation_energy_ev_per_atom": -0.327, "pressure_gpa": 2.967, "static_dielectric_constant": 7.494, "refractive_index": 2.428, "bulk_modulus_gpa": 56.355, "shear_modulus_gpa": 32.252, "electronic_dielectric_constant": 5.205, "hse06_gap_between_levels_at_gamma_ev": 2.248, "failures": [], "structure_from_the_learned_potential": {"cubic_cell_side_angstrom": 11.639, "positions_angstrom": {"H": [[9.73, 6.418, 1.489], [11.43, 6.842, 6.241], [0.608, 3.377, 2.802], [8.175, 7.017, 9.377], [11.47, 4.545, 0.898], [4.89, 4.58, 6.722], [6.51, 3.193, 7.411], [7.681, 3.593, 8.776], [9.386, 10.493, 10.631], [8.113, 4.643, 7.407], [10.791, 11.066, 7.033], [7.476, 10.262, 0.306], [11.21, 9.967, 9.39], [3.921, 10.311, 2.995], [5.497, 10.34, 10.081], [10.079, 7.883, 9.959], [8.69, 8.36, 11.335], [11.361, 0.742, 9.069], [10.486, 2.123, 7.131], [5.416, 2.476, 1.298], [2.881, 1.916, 1.85], [11.452, 8.323, 7.99], [0.905, 9.095, 3.922], [1.274, 10.695, 8.206], [7.741, 11.549, 1.938], [0.383, 7.091, 10.006], [4.323, 9.452, 7.74], [5.732, 10.273, 1.4], [1.593, 9.173, 6.358], [2.235, 3.54, 11.481], [5.185, 3.451, 5.329], [10.9, 6.91, 0.279], [2.397, 10.533, 4.489], [7.199, 4.484, 1.171], [6.761, 8.792, 8.932], [8.604, 1.458, 7.416], [11.225, 3.141, 10.425], [1.122, 7.115, 2.883], [7.568, 8.325, 1.459], [2.387, 9.051, 2.435], [8.516, 1.006, 10.122], [9.361, 4.106, 0.191], [2.891, 4.294, 6.245], [9.206, 11.459, 3.668], [9.874, 6.569, 8.019], [3.465, 4.632, 1.612], [1.291, 5.73, 0.173], [5.424, 6.957, 0.571], [10.36, 5.348, 10.088], [3.008, 7.064, 1.289], [3.85, 0.137, 1.141], [9.938, 3.641, 8.502], [8.198, 6.168, 11.437]], "N": [[0.898, 2.765, 5.842], [9.848, 2.134, 4.634], [10.246, 6.615, 4.028], [6.272, 10.695, 3.975], [3.504, 6.206, 3.71], [9.065, 9.179, 7.851], [6.687, 1.338, 5.634], [3.973, 8.475, 5.36], [7.658, 6.18, 2.937], [4.312, 0.65, 8.802], [8.428, 6.785, 6.024], [6.868, 11.244, 8.072], [7.812, 4.228, 4.831], [5.523, 8.194, 2.991], [8.38, 10.852, 5.95], [4.826, 1.438, 3.554], [4.549, 11.324, 5.986], [10.385, 9.056, 5.352], [5.517, 4.255, 3.185], [10.308, 4.521, 5.98], [6.132, 6.614, 7.763], [6.527, 8.997, 6.321], [7.56, 2.314, 2.762], [0.004, 11.482, 4.281], [2.906, 3.426, 3.852], [8.116, 8.644, 3.997], [9.708, 4.171, 2.809], [5.897, 6.409, 5.005], [1.03, 5.259, 4.643]], "Si": [[7.422, 9.654, 7.791], [3.256, 7.639, 9.824], [2.346, 7.98, 5.897], [1.953, 3.925, 5.178], [11.261, 9.799, 4.014], [4.064, 1.045, 7.096], [10.123, 7.93, 8.508], [6.714, 7.144, 9.283], [9.355, 5.83, 2.756], [8.707, 3.149, 3.787], [9.814, 10.089, 6.575], [0.347, 11.409, 0.68], [4.671, 7.347, 4.237], [6.681, 5.222, 3.992], [7.235, 1.337, 10.824], [9.323, 7.764, 4.869], [2.69, 6.57, 7.764], [2.205, 8.296, 1.17], [7.654, 0.55, 6.789], [1.487, 4.715, 8.719], [10.337, 0.782, 3.646], [5.857, 2.608, 2.702], [5.297, 9.9, 2.75], [2.714, 0.021, 0.196], [6.759, 7.16, 6.274], [11.19, 5.785, 5.242], [5.805, 0.003, 9.437], [0.34, 9.801, 10.634], [10.595, 9.78, 1.794], [1.709, 0.194, 4.546], [5.674, 2.58, 6.383], [8.666, 5.025, 6.123], [5.54, 0.413, 4.729], [2.829, 3.412, 10.121], [8.854, 9.753, 0.166], [2.646, 9.563, 10.9], [8.098, 1.246, 1.432], [1.866, 6.647, 4.067], [11.078, 3.555, 1.914], [3.835, 4.642, 3.039], [10.482, 1.408, 1.374], [7.199, 7.809, 2.768], [11.614, 8.155, 0.589], [1.08, 0.492, 8.528], [10.808, 2.852, 5.908], [4.754, 9.645, 6.347], [3.092, 1.784, 3.317], [8.033, 4.709, 11.624], [1.758, 1.342, 6.521], [5.092, 6.632, 10.805], [6.957, 3.491, 10.054], [7.41, 9.877, 4.905], [4.877, 4.481, 9.929], [10.961, 4.186, 9.401], [2.935, 1.127, 9.804], [1.519, 6.244, 10.44], [4.741, 5.52, 7.832]]}}, "structure_relaxed_by_dft": {"cubic_cell_side_angstrom": 11.639, "positions_angstrom": {"H": [[9.724, 6.492, 1.482], [11.398, 6.851, 6.275], [0.581, 3.361, 2.815], [7.749, 5.405, 9.268], [11.505, 4.586, 0.915], [4.762, 4.6, 6.773], [6.42, 3.167, 7.492], [7.795, 3.292, 8.778], [9.496, 10.413, 10.611], [8.064, 4.587, 7.397], [10.747, 11.053, 7.125], [7.58, 10.291, 0.326], [11.334, 9.769, 9.263], [3.902, 10.369, 2.956], [5.368, 10.383, 10.068], [10.041, 7.813, 10.001], [8.708, 8.286, 11.405], [11.321, 0.796, 9.086], [10.442, 2.148, 7.125], [5.388, 2.51, 1.272], [2.816, 1.923, 1.875], [11.012, 8.168, 7.951], [0.894, 9.111, 3.982], [1.373, 10.785, 8.314], [7.818, 11.511, 1.981], [0.58, 7.187, 10.031], [4.254, 9.505, 7.708], [5.756, 10.321, 1.382], [1.578, 9.196, 6.373], [2.318, 3.652, 11.482], [5.216, 3.531, 5.337], [11.043, 6.789, 0.353], [2.405, 10.567, 4.387], [7.333, 4.393, 1.192], [6.413, 8.957, 8.95], [8.578, 1.482, 7.444], [11.429, 3.169, 10.401], [1.091, 7.167, 2.902], [7.55, 8.389, 1.459], [2.414, 9.021, 2.451], [8.451, 0.878, 10.18], [9.476, 4.026, 0.151], [2.838, 4.359, 6.257], [9.214, 11.462, 3.628], [9.742, 6.346, 8.108], [3.428, 4.646, 1.596], [1.457, 5.67, 0.123], [5.606, 6.972, 0.534], [10.526, 5.405, 10.231], [3.16, 7.097, 1.25], [3.812, 0.199, 1.134], [10.032, 3.752, 8.558], [8.279, 6.083, 11.43]], "N": [[0.868, 2.769, 5.809], [9.847, 2.167, 4.587], [10.218, 6.642, 4.033], [6.251, 10.74, 3.975], [3.473, 6.244, 3.707], [8.882, 9.209, 7.862], [6.65, 1.375, 5.658], [3.921, 8.516, 5.326], [7.637, 6.221, 2.913], [4.243, 0.701, 8.77], [8.393, 6.805, 6.003], [6.792, 11.288, 8.054], [7.798, 4.264, 4.794], [5.5, 8.25, 2.988], [8.402, 10.938, 5.895], [4.808, 1.491, 3.552], [4.493, 11.373, 5.957], [10.343, 9.093, 5.381], [5.496, 4.294, 3.16], [10.27, 4.532, 5.954], [6.186, 6.625, 7.739], [6.468, 9.054, 6.293], [7.548, 2.321, 2.74], [0.005, 11.504, 4.254], [2.891, 3.469, 3.86], [8.091, 8.681, 4.009], [9.69, 4.206, 2.775], [5.872, 6.453, 4.978], [0.992, 5.282, 4.624]], "Si": [[7.218, 9.618, 7.922], [3.488, 7.677, 9.878], [2.331, 7.992, 5.938], [1.924, 3.964, 5.178], [11.239, 9.806, 4.046], [3.998, 1.082, 7.068], [9.663, 7.769, 8.578], [7.285, 6.823, 9.18], [9.338, 5.872, 2.738], [8.693, 3.183, 3.758], [9.744, 10.087, 6.649], [0.302, 11.386, 0.585], [4.645, 7.393, 4.223], [6.66, 5.265, 3.973], [7.17, 1.277, 10.854], [9.298, 7.798, 4.885], [2.768, 6.663, 7.85], [2.292, 8.292, 1.155], [7.635, 0.564, 6.798], [1.582, 4.772, 8.671], [10.328, 0.798, 3.621], [5.846, 2.647, 2.678], [5.287, 9.954, 2.733], [2.706, 0.033, 0.158], [6.723, 7.207, 6.265], [11.155, 5.81, 5.252], [5.732, 0.025, 9.413], [0.357, 9.697, 10.573], [10.654, 9.711, 1.792], [1.701, 0.209, 4.555], [5.633, 2.616, 6.386], [8.627, 5.04, 6.132], [5.523, 0.456, 4.724], [2.939, 3.533, 10.128], [8.924, 9.697, 0.144], [2.659, 9.564, 10.88], [8.08, 1.214, 1.43], [1.837, 6.679, 4.077], [11.07, 3.576, 1.904], [3.809, 4.686, 3.022], [10.461, 1.427, 1.332], [7.178, 7.858, 2.764], [0.051, 8.09, 0.578], [1.056, 0.577, 8.578], [10.772, 2.87, 5.893], [4.707, 9.688, 6.316], [3.072, 1.824, 3.335], [8.134, 4.617, 11.618], [1.693, 1.361, 6.528], [5.472, 6.728, 10.711], [7.04, 3.428, 10.04], [7.4, 9.934, 4.922], [5.016, 4.561, 9.983], [11.079, 4.274, 9.455], [2.924, 1.253, 9.823], [1.702, 6.291, 10.436], [4.814, 5.565, 7.882]]}}, "run_times": ["melt and quenches on learned NEPs in LAMMPS, and an anneal on PET-MAD-S 1.6, 6 runs (135 to 139 atoms): 8,286 to 8,560 s each on 4 vCPUs (AMD EPYC).", "r²SCAN+rVV10 relaxation in VASP, 6 runs (135 to 139 atoms): 518 to 2,145 s each on 16 vCPUs (AMD EPYC, Intel Xeon).", "r²SCAN response to a field in VASP, 4 runs (135 to 139 atoms): 1,086 to 2,110 s each on 16 vCPUs (AMD EPYC).", "r²SCAN+rVV10 force constants in VASP, 4 runs (135 to 139 atoms): 619 to 937 s each on 16 vCPUs (AMD EPYC, Intel Xeon).", "r²SCAN+rVV10 elastic constants in VASP, 6 runs (135 to 139 atoms): 818 to 1,916 s each on 16 vCPUs (AMD EPYC, Intel Xeon).", "HSE06 levels in VASP, 4 runs (135 to 139 atoms): 133 to 153 s each on 16 vCPUs (AMD EPYC).", "r²SCAN optical spectrum in VASP, 4 runs (135 to 139 atoms): 412 to 726 s each on 16 vCPUs (AMD EPYC)."]}